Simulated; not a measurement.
{"formula": "Y2C", "space_group": "R-3m", "property": "dilute substitutional solute", "of": {"solute": "Mg", "on_the_site_of": "Y"}, "method": {"name": "r²SCAN+rVV10 supercell, relaxed in a fixed cell and corrected for its strain", "program": "dft", "known_error": "In pure non-magnetic metals, plain r²SCAN missed 22 measured heats of solution by 0.13 eV on average and up to 0.5, 32 changes of volume by 0.6 Å³ and up to 3.8, with transition metals' the worst, and 18 bindings with a vacancy by 0.07 eV and up to 0.2, and all three heats at saturation were 0.3 to 0.7 eV too high; no compound was checked; no magnet was checked in this functional."}, "notes": ["One atom of Mg took the place of one of Y in a ferromagnetic supercell of 48 atoms that repeats every 10.3 Å, and the atoms were relaxed in the fixed cell.", "No site between the atoms was calculated. Each relaxation kept its starting symmetry, so a lower form with less would have been missed. Zero-point motion and the entropy of vibrations are left out."], "caution": "The crystal's structure or ground state is in some doubt; see the notes after the results.", "structure": {"cell": {"a": 3.609, "c": 18.311}, "sites": [["Y", "6c", 0, 0, 0.2601], ["C", "3a", 0, 0, 0]], "relaxed_in": "r²SCAN+rVV10", "starting_structure": "a measured one from the Crystallography Open Database"}, "values": {"replaces": "Y", "heat_of_solution_from_its_element_eV": 0.65, "chemical_potential_of_the_replaced_atom_for_that_heat_from_its_element_eV": -0.33, "heat_of_solution_at_saturation_eV": 0.7, "change_of_volume_Å3_per_solute_atom": -5.2}, "ground_state": {"method": "r²SCAN+rVV10", "program": "dft", "energy_above_hull_meV_per_atom": 0, "magnetic_order": "ferromagnetic"}, "notes_on_the_results": {"notes": ["Its heat of solution on Y is 0.65 eV, counted from hcp Mg (space group P6_3/mmc). That is for the growth of the host that favours the solute most, with a chemical potential, counted from the element at 0 K, of −0.33 eV for Y, in equilibrium with solid Y₃C₄ from the Materials Project. At saturation the heat on Y is 0.70 eV, with chemical potentials, counted from the elements at 0 K, of −0.04 eV for Mg and −0.32 eV for Y, in equilibrium with solid Y₃MgC₃ (structure by analogy) and solid Y₆Mg₂₃C (structure by analogy). That heat depends on how stable solid Y₃MgC₃ and solid Y₆Mg₂₃C really are, for which only a predicted structure was used. The higher that is, the less dissolves there. The other elements' sites weren't calculated, and may be cheaper.", "Relaxing moves the nearest atoms: 3 C by 0.05 Å outwards on average. By the cell's stress and the host's bulk modulus, each atom of Mg would shrink the crystal by 5.2 Å³, or 23% of a mean atom's volume. The Mg has next to no moment. It changes the crystal's net moment by +0.26 μB.", "The remaining notes are on the crystal's structure and ground state.", "Learned potentials relaxed some other structures of this formula and put them higher, and DFT didn't calculate them, so one may still be lower.", "DFT often gives a metal weak moments that the real one lacks, so this one's may not be real."]}, "run_times": {"this_property": ["Choice of a supercell: 3 s on 16 vCPUs (AMD EPYC).", "r²SCAN+rVV10 single point, 3 runs (3 atoms, 2,048 k-points, spin-polarised): 19 to 20 s each on 4 vCPUs (AMD EPYC), summing to 58 s.", "r²SCAN+rVV10 single point (48 atoms, 128 k-points, spin-polarised): 4.8 min on 16 vCPUs (AMD EPYC).", "r²SCAN+rVV10 relaxation in a fixed cell, 2 runs (48 atoms, 3×3×3 k-mesh, spin-polarised): 2.1 min (4 steps) and 3.0 min (5 steps) on 16 vCPUs (AMD EPYC).", "Together these used 2.7 vCPU-hours.", "Its runs, timed or not, include those on the perfect crystal, but not any shared ones behind its elements' energies and its competing phases."]}}